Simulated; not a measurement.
{"formula": "YCo2Ge2", "space_group": "P4/nmm", "property": "Bader charges", "method": {"name": "r²SCAN, with Bader's analysis of the density", "program": "our DFT code", "known_error": "In our tests on over 100 crystals, our DFT code's and VASP's mean charges of an element differed by 0.01 e in the median, and by about 0.3 e at most, in perchlorates, where our DFT code's match a calculation with all the electrons."}, "notes": ["Sites are numbered by element in the order of the structure's list, and are given only where an element's atoms differ by 0.05 e or more.", "A Bader charge is not an oxidation state: in a salt it's usually smaller, and in an alloy it also counts how the atoms share the space.", "Our own script averages the atoms' charges, and gives any maximum of the density on a bond between two like atoms of a non-metal or metalloid to those atoms.", "Electrons between the atoms, as in an electride, count as an atom's unless the density has a maximum there.", "The remaining notes are on the crystal's structure and ground state.", "r²SCAN puts the magnetic metals Cr, Fe and Co too low in energy beside many of their compounds, so one that has been made can seem unstable, most of all where that element is among its competing phases.", "r²SCAN can give a metal moments that are too large, or that the real one lacks, and can choose the wrong order."], "caution": "The crystal's structure or ground state is in some doubt; see the notes after the results.", "values": {"mean_charges_e": {"Y": 1.74, "Co": -0.41, "Ge": -0.46}, "charges_of_unlike_sites_e": {"Co1": -0.2, "Co2": -0.63, "Ge1": -0.26, "Ge2": -0.65}, "mean_basin_volumes_Å3": {"Y": 14.8, "Co": 14.4, "Ge": 17.6}}, "structure": {"origin_choice": 2, "cell": {"a": 4.039, "c": 9.662}, "sites": [["Y", "2c", 0.25, 0.25, 0.254], ["Co", "2a", 0.75, 0.25, 0], ["Co", "2c", 0.25, 0.25, 0.6239], ["Ge", "2b", 0.75, 0.25, 0.5], ["Ge", "2c", 0.25, 0.25, 0.865]], "relaxed_in": "r²SCAN", "starting_structure": "a calculated one from the Alexandria database"}, "ground_state": {"method": "r²SCAN", "program": "our DFT code", "energy_above_hull_meV_per_atom": 73, "magnetic_order": "antiferromagnetic"}, "notes_on_the_results": {"notes": ["The remaining notes are on the crystal's structure and ground state.", "The crystal lies 73 meV per atom above another structure of this formula, one from the Materials Project in space group I4/mmm.", "In its magnetic order, a distortion strains the crystal by up to 0.5%, which is averaged out in the structure that is given."]}, "run_times": {"this_property": ["Our DFT code, r²SCAN single point with Bader charges (20 atoms, 288 k-points, spin-polarised): 96 s on 16 vCPUs (AMD EPYC)."]}}